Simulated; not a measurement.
{"material": "amorphous Ta₅₇Ti₃₃Si₁₀ oxide", "family": "optical oxide films and glasses", "design": {"base": "Ta", "second": "Ti", "second_percent": 33, "third": "Si", "third_percent": 10, "fourth": null, "fourth_percent": 0}, "nominal_atomic_percent": {"O": 69.56, "Si": 3.04, "Ta": 17.35, "Ti": 10.05}, "method": "One cell of this glass, which learned potentials quenched from the melt and DFT then relaxed. One cell's values scatter about the glass's. Springs kept the hot anions from pairing. So fast a quench leaves more disorder than a real glass has, and the composition may really crystallise or unmix. VASP then calculated the cells in r²SCAN+rVV10 at one k-point, without spin. A cell counts as relaxed if no force is over 0.15 eV/Å. A learned potential proposes how the ions follow a strain or a field, and directions in which it slides are pinned. That can leave one cell's modulus a fifth too high. The moduli are Voigt's averages, an upper bound. Neighbours are counted within 1.32 times the cation's usual distance to its three nearest anions, and their means are over the cations. The mean bond length averages each kind of bond's median. The formation energy is from the elements' crystals and molecules, whose runs had their own cutoff and k-meshes, with no correction. The electrons' responses are plain r²SCAN's. The spectrum is of independent electrons on a finer mesh, with the empty bands raised by HSE06's shift. Tauc's line is fitted where α is 30,000 to 200,000 per cm, and no gap is given where it ends well below the cells' lowest transitions. The index is at 633 nm, from ε∞ in a finite field, with that spectrum's dispersion.", "check_against_measurements": {"summary": "Against measurements on dense films and bulk glasses of oxides and oxynitrides, this method's mean error, and its root-mean-square error in a change, were: density 1% low and 5% (45 cases); Young's modulus 18% low and 21% (29 cases); index 1% high and 3% (34 cases); dielectric constant κ 3% low and 37% (76 cases); Tauc gap 13% low and 23% (31 cases, and 1 with no value). Over amorphous materials of all sorts, they were 1% high and 2% for 50 bond lengths, and 1% high and 13% for 53 coordination numbers. No formation energy or thermal conductivity was compared.", "properties": {"density": {"bar": "met", "least_change_taken_as_resolved": "12%"}, "Young's modulus": {"bar": "missed, with an error in a change of 21% (23% among films), against a bar of 11% and 64% for predicting no change", "least_change_taken_as_resolved": "26%"}, "refractive index": {"bar": "missed, with an error in a change of 4.1% among films, against a bar of 3.5% and 19% for predicting no change", "least_change_taken_as_resolved": "7%"}, "dielectric constant κ": {"bar": "missed, with an error in a change of 37% (45% among films), against a bar of 15% and 90% for predicting no change", "least_change_taken_as_resolved": "57%"}, "Tauc gap": {"bar": "missed, with an error in a change of 23%, against a bar of 9% and 39% for predicting no change", "least_change_taken_as_resolved": "26%"}, "mean bond length": {"bar": "missed, with an error in a change of 2.7% among films, against a bar of 2% and 22% for predicting no change", "least_change_taken_as_resolved": "4%"}, "mean coordination number": {"bar": "missed, with an error in a change of 13% (15% among films), against a bar of 10% and 69% for predicting no change", "least_change_taken_as_resolved": "17%"}}}, "atoms_in_the_cell": {"O": 71, "Si": 3, "Ta": 18, "Ti": 10}, "density_g_per_cm3": 6.387, "youngs_modulus_gpa": 96.714, "mean_coordination": 5.484, "mean_bond_length_angstrom": 1.913, "formation_energy_ev_per_atom": -3.095, "bulk_modulus_gpa": 76.106, "shear_modulus_gpa": 37.538, "failures": [], "structure_from_the_learned_potential": {"cubic_cell_side_angstrom": 10.903, "positions_angstrom": {"O": [[10.602, 9.827, 9.148], [1.881, 10.182, 3.697], [7.577, 8.978, 5.049], [10.324, 0.527, 7.302], [2.842, 9.31, 1.223], [6.216, 5.091, 1.498], [3.442, 4.045, 2.7], [6.047, 2.693, 5.481], [2.765, 5.73, 0.172], [4.134, 9.021, 8.582], [1.364, 2.201, 8.082], [9.7, 1.664, 4.093], [6.684, 7.266, 8.396], [6.84, 10.677, 10.168], [9.517, 8.145, 3.008], [10.632, 4.646, 4.31], [6.364, 2.374, 0.015], [6.976, 1.895, 8.121], [8.004, 10.88, 3.266], [8.506, 6.205, 4.579], [7.709, 7.285, 1.059], [10.662, 10.603, 2.501], [4.337, 1.556, 7.629], [4.454, 1.57, 1.781], [9.826, 3.37, 7.741], [7.209, 2.53, 2.516], [2.046, 10.653, 7.838], [4.838, 5.047, 9.639], [3.625, 0.384, 5.488], [4.2, 10.822, 10.458], [8.275, 9.869, 8.005], [10.229, 9.789, 5.338], [5.98, 10.236, 1.787], [0.344, 3.896, 10.073], [3.089, 3.313, 6.065], [10.465, 6.408, 0.411], [5.087, 7.792, 0.151], [5.582, 7.641, 5.995], [1.227, 0.339, 10.617], [1.243, 4.997, 6.562], [4.46, 9.238, 4.033], [6.28, 7.826, 3.2], [6.091, 0.459, 4.673], [1.501, 6.393, 3.039], [3.091, 6.782, 7.561], [5.743, 5.452, 4.433], [8.08, 1.223, 6.081], [5.998, 10.157, 7.037], [2.698, 8.85, 5.788], [2.535, 4.493, 8.641], [0.283, 8.767, 0.627], [1.782, 1.305, 2.04], [0.573, 8.258, 7.682], [8.909, 7.946, 6.761], [7.461, 4.776, 10.042], [9.264, 1.083, 9.565], [4.15, 6.709, 2.526], [3.245, 3.162, 10.816], [2.074, 8.248, 9.72], [7.542, 4.805, 7.199], [3.14, 6.068, 5.1], [1.226, 1.308, 5.337], [5.115, 4.863, 7.048], [9.001, 4.814, 2.278], [1.135, 4.096, 1.722], [8.133, 3.732, 4.63], [8.793, 9.837, 0.9], [9.126, 8.158, 9.922], [9.152, 3.195, 0.49], [0.067, 6.078, 8.8], [0.068, 7.309, 5.219]], "Si": [[3.347, 4.589, 10.067], [3.152, 9.97, 4.688], [9.073, 4.841, 3.894]], "Ta": [[1.067, 5.875, 4.828], [7.755, 1.678, 4.142], [6.456, 9.815, 3.586], [3.771, 8.94, 10.482], [5.902, 1.13, 6.742], [4.736, 7.003, 4.385], [7.37, 3.668, 0.926], [8.612, 10.191, 9.983], [7.0, 8.552, 6.954], [1.309, 10.433, 1.422], [2.557, 8.527, 7.652], [5.576, 0.69, 0.531], [10.526, 4.518, 0.787], [2.596, 1.646, 6.66], [6.439, 5.407, 8.642], [0.056, 0.269, 4.28], [8.909, 1.777, 7.785], [0.097, 7.772, 9.753]], "Ti": [[9.207, 7.879, 4.745], [6.556, 4.412, 5.706], [9.344, 8.107, 1.211], [0.799, 0.561, 8.851], [3.244, 5.022, 6.912], [2.966, 2.622, 1.65], [6.045, 6.9, 1.525], [2.726, 5.546, 2.014], [0.483, 4.383, 8.326], [10.029, 9.446, 7.25]]}}, "structure_relaxed_by_dft": {"cubic_cell_side_angstrom": 10.882, "positions_angstrom": {"O": [[10.589, 9.858, 9.156], [1.902, 10.155, 3.679], [7.568, 8.966, 5.063], [10.304, 0.549, 7.302], [2.862, 9.273, 1.243], [6.187, 5.07, 1.511], [3.428, 4.032, 2.706], [5.974, 2.694, 5.456], [2.769, 5.717, 0.154], [4.156, 9.007, 8.555], [1.363, 2.221, 8.071], [9.69, 1.67, 4.021], [6.68, 7.238, 8.391], [6.814, 10.678, 10.185], [9.453, 8.1, 3.003], [10.595, 4.621, 4.295], [6.284, 2.42, 10.867], [6.946, 1.897, 8.098], [8.013, 10.827, 3.232], [8.479, 6.192, 4.613], [7.696, 7.26, 1.012], [10.626, 10.491, 2.5], [4.321, 1.574, 7.635], [4.382, 1.542, 1.821], [9.817, 3.398, 7.714], [7.159, 2.475, 2.475], [2.036, 10.65, 7.82], [4.868, 4.981, 9.65], [3.653, 0.401, 5.481], [4.168, 10.829, 10.419], [8.258, 9.881, 7.992], [10.215, 9.792, 5.321], [5.925, 10.234, 1.781], [0.323, 3.887, 10.062], [3.09, 3.328, 6.025], [10.445, 6.395, 0.41], [5.091, 7.756, 0.124], [5.576, 7.624, 5.98], [1.285, 0.349, 10.623], [1.232, 4.976, 6.545], [4.476, 9.213, 4.017], [6.287, 7.787, 3.185], [6.109, 0.452, 4.642], [1.479, 6.37, 3.012], [3.047, 6.771, 7.549], [5.737, 5.442, 4.404], [8.07, 1.249, 6.05], [5.994, 10.143, 7.02], [2.713, 8.841, 5.775], [2.555, 4.465, 8.619], [0.298, 8.743, 0.632], [1.679, 1.308, 2.121], [0.565, 8.27, 7.671], [8.908, 7.948, 6.776], [7.508, 4.775, 10.049], [9.232, 1.117, 9.553], [4.143, 6.699, 2.513], [3.21, 3.13, 10.817], [2.077, 8.276, 9.704], [7.534, 4.752, 7.183], [3.135, 6.051, 5.086], [1.236, 1.306, 5.33], [5.108, 4.888, 7.046], [8.949, 4.844, 2.27], [1.136, 4.053, 1.72], [8.086, 3.708, 4.589], [8.781, 9.795, 0.889], [9.121, 8.153, 9.857], [9.145, 3.131, 0.555], [0.132, 6.065, 8.79], [0.07, 7.285, 5.205]], "Si": [[3.359, 4.55, 10.051], [3.176, 9.962, 4.676], [9.034, 4.837, 3.891]], "Ta": [[1.061, 5.843, 4.807], [7.743, 1.658, 4.112], [6.465, 9.773, 3.551], [3.782, 8.935, 10.465], [5.874, 1.133, 6.706], [4.725, 6.998, 4.375], [7.35, 3.659, 0.918], [8.59, 10.195, 9.958], [6.992, 8.535, 6.953], [1.32, 10.385, 1.449], [2.562, 8.537, 7.644], [5.53, 0.731, 0.53], [10.496, 4.489, 0.802], [2.598, 1.664, 6.648], [6.459, 5.379, 8.635], [0.073, 0.283, 4.239], [8.885, 1.805, 7.763], [0.109, 7.755, 9.74]], "Ti": [[9.19, 7.869, 4.758], [6.521, 4.391, 5.684], [9.332, 8.064, 1.209], [0.815, 0.585, 8.868], [3.243, 5.023, 6.888], [2.903, 2.6, 1.682], [6.036, 6.876, 1.505], [2.729, 5.536, 2.001], [0.503, 4.362, 8.305], [10.023, 9.458, 7.242]]}}, "run_times": ["melt and quench on the learned potential PET-MAD-S 1.6 (with VASP's single points, to correct its pressure), 4 runs (102 atoms): 9,415 to 12,140 s each on 4 vCPUs (AMD EPYC).", "r²SCAN+rVV10 relaxation in VASP, 6 runs (98 to 102 atoms): 712 to 6,259 s each on 16 vCPUs (AMD EPYC).", "r²SCAN response to a field in VASP, 4 runs (98 to 102 atoms): 1,290 to 2,645 s each on 16 vCPUs (AMD EPYC, Intel Xeon).", "r²SCAN response to a field in VASP (again, by damped steps, as the Born charges had missed their sum rule) (102 atoms): 4,615 s on 16 vCPUs (AMD EPYC).", "r²SCAN+rVV10 force constants in VASP, 4 runs (98 to 102 atoms): 625 to 819 s each on 16 vCPUs (AMD EPYC, Intel Xeon).", "r²SCAN+rVV10 elastic constants in VASP, 6 runs (98 to 102 atoms): 1,041 to 2,154 s each on 16 vCPUs (AMD EPYC, Intel Xeon).", "HSE06 levels in VASP, 4 runs (98 to 102 atoms): 269 to 339 s each on 16 vCPUs (AMD EPYC, Intel Xeon).", "r²SCAN optical spectrum in VASP, 4 runs (98 to 102 atoms): 552 to 1,056 s each on 16 vCPUs (AMD EPYC, Intel Xeon).", "melt and quench on the learned potential PET-MAD-S 1.6, 2 runs (98 to 102 atoms): 3,954 to 16,449 s each on 4 vCPUs (AMD EPYC, Intel Xeon)."]}